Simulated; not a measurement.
{"formula": "La2IrAuZn4", "space_group": "Amm2", "property": "Mössbauer parameters", "of": {"nucleus": "193Ir"}, "method": {"name": "r²SCAN", "program": "dft", "known_error": "These runs use's own PAW data, which differ from the ground state's."}, "notes": ["Spin–orbit coupling is left out, which can move the gradients at and beside Ir and Au. In our tests it moved some heavy elements' by next to nothing, and Bi's in Bi₂Se₃ by over half."], "structure": {"cell": {"a": 7.248, "b": 4.417, "c": 10.046}, "sites": [["La", "2a", 0, 0, 0], ["La", "2b", 0.5, 0, 0.1491], ["Ir", "2a", 0, 0, 0.2774], ["Au", "2b", 0.5, 0, 0.8585], ["Zn", "4c", 0.185, 0, 0.7106], ["Zn", "4c", 0.3012, 0, 0.4295]], "relaxed_in": "r²SCAN", "starting_structure": "a calculated one from the Open Quantum Materials Database"}, "values": {"sites": {"Ir": {"isomer_shift_mm_per_s": 0.87, "quadrupole_splitting_mm_per_s": 5.92, "Vzz_1e21_V_per_m2": 37.9, "asymmetry": 0.28, "Vzz_axis": "along c (towards a neighbouring La)"}}}, "ground_state": {"method": "r²SCAN", "program": "dft", "energy_above_hull_meV_per_atom": 35, "magnetic_order": "none"}, "notes_on_the_results": {"notes": ["The parameters are for atoms at rest. Velocities are for the γ ray of 73 keV. The splitting has the sign of eQVzz, for the ground level's tabulated quadrupole moment Q of +751 mb (Stone, IAEA, INDC(NDS)-0833, 2021).", "By Löwdin's projections in the DFT code, Ir's d orbitals hold 8.39 electrons, and dxy + dx²−y² − (dxz + dyz)/2 − dz² is +0.05, with z along the axis of Vzz. These counts move charge from anions to cations, so they compare only between sites with like neighbours, and to about 0.03 electron. A positive imbalance makes Vzz more positive, but uneven p orbitals, which aren't counted, often outweigh it.", "The isomer shift is against Ir metal, from the density at the nucleus by a straight line that is fitted to the measured shifts of 7 sites. So few sites make the known error itself unsure, and five of them are complex ions, which we calculated in salts of our own choice."]}, "run_times": {"this_property": ["r²SCAN single point with electric field gradients (8 atoms, 2,700 k-points): 3.1 min on 4 vCPUs (Intel Xeon).", "r²SCAN single point with electric field gradients on a coarser k-mesh as a check (8 atoms, 1,344 k-points): 58 s on 4 vCPUs (Intel Xeon).", "r²SCAN single point (8 atoms, 576 k-points): 46 s on 4 vCPUs (AMD EPYC).", "Together these used 19 vCPU-minutes."]}}